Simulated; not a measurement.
{"formula": "NiMn2O6", "space_group": "P-31m", "property": "magnetic ordering temperature, exchange couplings and magnons", "method": {"name": "r²SCAN linear response, with a classical Monte Carlo", "program": "The DFT code and UppASD 6.0.2"}, "notes": ["The spins are turned slightly, with all the electrons free to relax, and the energy is mapped on E = −Σ J e·e over pairs of unit vectors, so a positive J favours parallel spins.", "In a ferrimagnet the Curie–Weiss temperature describes only the susceptibility far above the transition, and says little about the transition itself.", "The response leaves out the U with which the crystal was relaxed.", "The Curie–Weiss temperature is much rougher than an ordering temperature, and can have the wrong sign where couplings compete.", "A coupling's neighbours are the number of such pairs that an atom of its first site has, on average.", "The remaining notes are on the crystal's structure and ground state.", "r²SCAN+U can choose the wrong magnetic order, or give one to a crystal that really has none."], "caution": "Some of these results are doubtful; see the notes after them.", "values": {"curie_temperature_K": 621, "mean_field_temperature_K": 722, "curie_weiss_temperature_K": -271, "model_keeps_the_order": true, "magnon_bandwidth_meV": 183, "spin_wave_stiffness_meV_Å2": 1660, "exchange_stiffness_pJ_per_m": 16, "mean_spins_with_what_they_induce_μB": {"Ni": 2.61, "Mn": 2.31}, "chief_couplings": [{"pair": "Mn–Mn", "distance_Å": 2.81, "neighbours": 3, "spins": "parallel", "J_meV": 2.7}, {"pair": "Mn–Mn", "distance_Å": 4.14, "neighbours": 2, "spins": "parallel", "J_meV": 7.0}, {"pair": "Mn–Mn", "distance_Å": 4.87, "neighbours": 6, "spins": "parallel", "J_meV": 3.9}, {"pair": "Mn–Mn", "distance_Å": 5.0, "neighbours": 6, "spins": "parallel", "J_meV": 3.2}, {"pair": "Ni–Mn", "distance_Å": 3.49, "neighbours": 12, "spins": "opposed", "J_meV": -14.4}, {"pair": "Ni–Ni", "distance_Å": 4.14, "neighbours": 2, "spins": "parallel", "J_meV": 6.2}]}, "structure": {"cell": {"a": 4.875, "c": 4.136}, "sites": [["Ni", "1a", 0, 0, 0], ["Mn", "2d", "1/3", "2/3", 0.5], ["O", "6k", 0.3525, 0, 0.257]], "relaxed_in": "r²SCAN+U (U = 2.4 eV on Ni and 1.7 eV on Mn)", "starting_structure": "a calculated one from the Open Quantum Materials Database"}, "ground_state": {"method": "r²SCAN+U", "program": "dft", "energy_above_hull_meV_per_atom": 139, "magnetic_order": "ferrimagnetic"}, "notes_on_the_results": {"notes": ["An oxide or a halide without a gap is often a false metal, whose couplings can be far from the real crystal's.", "In this calculation it is a metal. The moment on O (0.22 μB) counts as induced, and not as a spin. Induced moments are by Hirshfeld's partitioning.", "All of one atom's couplings add up to: Ni +223, Mn +164 meV. In such a sum each counts as positive where it favours this order. The model fades them out between 12 and 24 Å, and each sum is of the faded ones, though the chief couplings are given whole. In the model, parallel spins lie 124 meV per spin above this order, with the structure held.", "In the model this order is stable against every small turn, so no spiral, canting or other order lies lower.", "The magnons are from linear spin-wave theory without anisotropy. Their stiffness is the geometric mean of three principal values that run from 1500 to 2200 meV Å². The higher magnons would be broadened by the electrons' spin flips.", "The response is on a k-mesh of 1,200 points, with a smearing of 0.1 eV.", "A metal's distant couplings converge slowly. In our test on 142 metals of up to 16 atoms, by the force theorem, a k-mesh 1.5 times as fine, with the couplings faded out by 36 Å, changed the mean-field temperature by a median 1%. It changed those stiffnesses and magnon speeds that we would give as values by a median 3%, and one in ten by over 14%, and it reversed the order's stability against small turns in 9 of the metals.", "The remaining notes are on the crystal's structure and ground state.", "Another structure of this formula, one from the Materials Project in space group Cmce, lies 8 meV per atom below the crystal.", "The Ni and Mn ions lie on a symmetry axis and, by a rough count from the net moment, may have their d level partly filled, and no run started from a Jahn–Teller distortion that alternates from ion to ion. So r²SCAN+U could have missed a gap that needs such a distortion, or an order of the orbitals or charges.", "The crystal comes out as a metal with its U, which suits insulators: a U favours moments, and an order of charges or orbitals that would open a gap can be missed."]}, "run_times": {"this_property": ["r²SCAN single point (9 atoms, 252 k-points, spin-polarised, light settings): 14 s on 4 vCPUs (AMD EPYC).", "r²SCAN single point with exchange couplings (9 atoms, 1,200 k-points, spin-polarised): 15 min on 4 vCPUs (Intel Xeon).", "UppASD, classical Heisenberg Monte Carlo temperature scan with the model's ground state and spin waves (3 spins and 3,045 couplings per cell, supercells of some thousands of spins): 5.5 min on 4 vCPUs (AMD EPYC).", "Together these used 85 vCPU-minutes."]}}